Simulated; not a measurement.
{"formula": "Na3ZrV2S6", "space_group": "C2/m", "property": "relaxed structure and formation energy", "method": {"name": "r²SCAN", "program": "dft", "known_error": "On compounds other than oxides and halides in our tests, it missed measured formation enthalpies by 0.06 eV per atom and volumes by 1.6% on average. Its competing phases and elements may have used any of our builds. Put on one zero, their energies agreed within 0.13 meV per atom in nine of ten, but about one magnetic run in fifty ended in another state."}, "notes": ["A learned potential took the relaxation's first steps, and DFT finished it. No distortion of lower symmetry was looked for, except any that an order of spins or orbitals brings, so the crystal may be unstable against one.", "The hull is built from a list of measured and predicted phases of these elements, in the same method. Most of those were relaxed by a learned potential and then loosely by DFT, which in a few left the potential's cell as it was.", "In our tests the cohesive energies of 22 transition metals missed by 0.4 eV per atom on average, and a compound carries its elements' errors in proportion.", "A label such as Na1 counts that element's sites, in the structure's order.", "Our list of phases has no other structure of this formula, so none was compared.", "Its gap is called direct or indirect in the zone of the magnetic cell, which is twice as large as the crystal's primitive cell and folds its bands.", "r²SCAN can choose the wrong magnetic order, or give one to a crystal that really has none."], "caution": "Some of these results are doubtful; see the notes after them.", "values": {"formation_energy_eV_per_atom": -1.532, "energy_above_hull_meV_per_atom": 0, "cohesive_energy_eV_per_atom": 4.53, "band_gap_eV": 0.44, "gap_is_direct": false, "least_direct_gap_eV": 0.48, "density_g_per_cm3": 3.33, "volume_Å3_per_atom": 18.89, "magnetic_order": "antiferromagnetic", "kind_of_order_is_decided_in_this_method": true, "net_moment_μB_per_formula_unit": 0.0, "dimensions_of_bonding": 3, "is_polar": false, "nearest_neighbours_Å": {"V–S": 2.49, "Zr–S": 2.55, "Na–S": 2.8}, "neighbours": {"Na1": "6 S (2 at 2.80 and 4 at 2.83 Å) [NaS₆ octahedron, angles 79 to 101°]", "Na2": "6 S (2 at 2.81, 2 at 2.83 and 2 at 2.85 Å) [NaS₆ octahedron, angles 79 to 102°]", "Zr": "6 S (2 at 2.55 and 4 at 2.58 Å) [ZrS₆ octahedron]", "V": "6 S (2 at 2.49, 2 at 2.50 and 2 at 2.54 Å) [VS₆ octahedron, angles 84 to 92°]", "S1": "2 V at 2.54 Å, 1 Zr at 2.55 Å and 3 Na (1 at 2.80 and 2 at 2.85 Å)", "S2": "2 V at 2.49 and 2.50 Å, 1 Zr at 2.58 Å and 3 Na (1 at 2.81 and 2 at 2.83 Å)"}, "shortest_distances_of_other_pairs_Å": {"V–V": 3.56, "Zr–V": 3.6, "Na–Na": 3.6, "Na–Zr": 3.9, "Na–V": 3.9}, "lowest_mixture_of_other_formulas": [{"formula": "Na2ZrS3", "space_group": "C2/m", "share_of_atoms": 0.5, "formation_energy_eV_per_atom": -1.718, "structure_is_from": "the Materials Project"}, {"formula": "NaVS2", "space_group": "R-3m", "share_of_atoms": 0.333, "formation_energy_eV_per_atom": -1.327, "structure_is_from": "the Materials Project"}, {"formula": "VS", "space_group": "P6_3/mmc", "share_of_atoms": 0.167, "formation_energy_eV_per_atom": -1.319, "structure_is_from": "the Materials Project"}], "energy_above_that_mixture_meV_per_atom": -11}, "structure": {"cell": {"a": 6.251, "b": 10.97, "c": 6.938, "beta": 107.66}, "sites": [["Na", "2a", 0, 0, 0], ["Na", "4g", 0, 0.3361, 0], ["Zr", "2d", 0, 0.5, 0.5], ["V", "4h", 0, 0.1722, 0.5], ["S", "4i", 0.2277, 0, 0.7099], ["S", "8j", 0.2436, 0.3305, 0.7158]], "relaxed_in": "r²SCAN", "before_relaxation": {"source": "a calculated one from the Alexandria database", "space_group": "C2/m", "cell": {"a": 6.304, "b": 10.919, "c": 6.975, "beta": 107.55}, "sites": [["Na", "2a", 0, 0, 0], ["Na", "4g", 0, 0.3357, 0], ["Zr", "2d", 0, 0.5, 0.5], ["V", "4h", 0, 0.1672, 0.5], ["S", "4i", 0.225, 0, 0.7109], ["S", "8j", 0.2431, 0.3274, 0.7113]]}}, "notes_on_the_results": {"notes": ["Through its 6 S, each Na shares edges with 6 Na, 2 Zr and 4 V, and corners with 2 Zr and 4 V. Through its 6 S, Zr shares edges with 6 Na and 6 V, and corners with 6 Na. Through its 6 S, V shares edges with 6 Na, 3 Zr and 3 V, and corners with 6 Na.", "The formation energy is relative to bcc Na, ω-Zr (lower in r²SCAN than its usual form), bcc V and orthorhombic S₈.", "In its magnetic order, a distortion strains the crystal by up to 0.8% and shifts atoms by up to 0.08 Å, which is averaged out in the structure that is given. Before that averaging, V has 6 S at 2.45 to 2.55 Å.", "Without a U, the gap in r²SCAN of a compound with moments on an open d shell can be several times too narrow."]}, "run_times": {"relaxation_and_ground_state": ["The learned potential PET-OMat, first guess at the structure, which DFT may not use (12 atoms): 6 s on 4 vCPUs (AMD EPYC).", "r²SCAN single point, 2 runs (12 atoms): 20 s (45 k-points, spin-polarised) and 22 s (200 k-points, light settings) on 4 vCPUs (Intel Xeon).", "r²SCAN single point, 25 runs (spin-polarised): from 8 s (12 atoms, 200 k-points, light settings) to 3.5 min (48 atoms, 60 k-points, light settings) on 16 vCPUs, summing to 20 min.", "r²SCAN relaxation, 6 runs (spin-polarised): from 26 s (12 atoms, 180 k-points, 6 steps) to 2.2 min (48 atoms, 48 k-points, 5 steps) on 16 vCPUs (Intel Xeon), summing to 5.9 min.", "r²SCAN single point with band energies, 3 runs (24 atoms, 96 k-points, spin-polarised): from 80 s (bands at 15 k-points) to 1.7 min (bands at 187 k-points) on 16 vCPUs (Intel Xeon), summing to 4.4 min.", "Together these used 8.1 vCPU-hours."]}}